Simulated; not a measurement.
{"formula": "C13H12Cl2N2OZn", "space_group": "P-1", "property": "refractive index and optical absorption", "method": {"name": "r²SCAN+rVV10 by independent particles, moved to HSE06's gap, without excitons, local fields, phonons or spin–orbit coupling", "program": "dft", "known_error": "In our tests on three crystals of molecules or rare-gas atoms the refractive index was 6 to 9% too high, partly because their relaxed cells are denser than the measured ones."}, "notes": ["Local fields, which are strong in a molecule or a molecular ion, would lower the index most along its bonds, and can halve the birefringence, though they hardly changed a carbonate's.", "The onsets rest on HSE06's gap, which is too narrow in such crystals, and leave out excitons, which lower a real edge and so take back much of that error, or reverse it. In our two tests, that gap lay 0.3 and 0.4 eV above the measured edge of absorption.", "Coordinates of k are in the reciprocal axes of the conventional cell.", "The remaining notes are on the crystal's structure and ground state.", "In a crystal of molecules, the gap in r²SCAN+rVV10 was typically 35 to 45% narrower than by G₀W₀ in our tests."], "structure": {"cell": {"a": 8.005, "b": 9.03, "c": 10.727, "alpha": 87.63, "beta": 77.08, "gamma": 64.55}, "sites": [["N", "2i", 0.0254, 0.3286, 0.4088], ["N", "2i", 0.0578, 0.5145, 0.212], ["H", "2i", 0.0604, 0.9398, 0.7919], ["H", "2i", 0.0575, 0.2171, 1.0165], ["H", "2i", 0.2004, 0.8316, 0.0208], ["H", "2i", 0.2395, 0.9258, 0.2814], ["H", "2i", 0.2669, 0.6788, 0.8938], ["H", "2i", 0.2633, 0.5814, 0.5896], ["H", "2i", 0.2633, 0.7442, 0.46], ["H", "2i", 0.3163, 0.1735, 0.5067], ["H", "2i", 0.3386, -0.0103, 0.6871], ["H", "2i", 0.368, 0.215, 0.9301], ["H", "2i", 0.4077, 0.3892, 0.7447], ["H", "2i", 0.438, 0.6767, 0.9749], ["Zn", "2i", 0.2613, 0.336, 0.2883], ["C", "2i", 0.0255, 0.228, 0.5123], ["C", "2i", 0.0503, 0.022, 0.7142], ["C", "2i", 0.0779, 0.6087, 0.1165], ["C", "2i", 0.0748, 0.2917, 0.9377], ["C", "2i", 0.119, 0.9016, 0.3267], ["C", "2i", 0.1144, 0.4826, 0.739], ["C", "2i", 0.1256, 0.5845, 0.632], ["C", "2i", 0.1323, 0.7991, 0.4273], ["C", "2i", 0.1951, 0.151, 0.5538], ["C", "2i", 0.2075, 0.0485, 0.6546], ["C", "2i", 0.25, 0.2914, 0.8885], ["C", "2i", 0.2726, 0.3869, 0.7865], ["C", "2i", 0.2896, 0.7035, 0.9859], ["O", "2i", 0.2543, 0.5954, 0.0791], ["Cl", "2i", 0.4012, 0.1094, 0.1593], ["Cl", "2i", 0.4586, 0.3866, 0.3727]], "relaxed_in": "r²SCAN+rVV10", "starting_structure": "a measured one from the Crystallography Open Database"}, "values": {"refractive_index_at_long_wavelengths": 1.85, "electronic_permittivity": 3.47, "refractive_index_at_589_nm": 1.97, "refractive_index_at_589_nm_by_polarisation": {"at 41° from b": 1.58, "at 15° from a": 1.91, "at 40° from c": 2.43}, "birefringence_at_long_wavelengths": 0.578, "birefringence_at_589_nm": 0.843, "abbe_number": 6.4, "onset_of_direct_absorption_at_1_per_μm_eV": 2.95, "onset_above_band_gap_eV": 0.05, "onset_of_direct_absorption_at_10_per_μm_eV": 3.06, "direct_absorption_at_589_nm_per_μm": 0, "efficiency_of_an_ideal_solar_cell_0.5_μm_thick_by_direct_absorption_percent": 5.1}, "ground_state": {"method": "r²SCAN+rVV10", "program": "dft", "energy_above_hull_meV_per_atom": 217, "magnetic_order": "none"}, "notes_on_the_results": {"notes": ["Every transition is moved up by 0.65 eV, which makes the least direct gap 2.93 eV, as in HSE06. The band gap in HSE06 is 2.90 eV, and without phonons nothing is absorbed between the two.", "The transition across r²SCAN+rVV10's least direct gap, at the zone-boundary point k = (0, 0.5, −0.5), is forbidden or nearly so: its Kane energy 2|p|²/m is under 0.01 eV. The first transition at that point whose mean Kane energy is 1 eV or more lies 0.13 eV higher.", "Some polarisation reaches 1 per μm at 2.93 eV, and at 3.68 eV all of them do, a spread of 0.75 eV. The first polarisation lies at 43° from c and the last at 41° from b, 88° apart.", "Up to 10 eV, the mean ε₂, smoothed by 0.1 eV, has peaks of 6.8 at 3.2 eV, 0.81 at 4.7 eV and 2.8 at 6.0 eV.", "The mean indices, the absorption, its onsets and the efficiency are from n and k averaged over the three principal polarisations, whose permittivities are the eigenvalues of the complex tensor. The electronic permittivity is the mean of those eigenvalues in the static limit, and so needn't be the mean index squared.", "Sunlight (AM1.5G) offers 2.5 mA/cm² above the band gap of 2.90 eV, of which a film 500 nm thick on a mirror, with no reflection at its front, absorbs 2.1. With only the radiative loss of a perfect absorber with that gap, a film's efficiency would be 5.1%.", "The remaining notes are on the crystal's structure and ground state.", "Its volume ends 7% smaller than in the measured structure from which it began. The calculation leaves out thermal and zero-point expansion."]}, "run_times": {"this_property": ["HSE06 single point with band energies (62 atoms, 18 k-points, bands at 6 k-points): 49 s on 32 vCPUs (Intel Xeon).", "r²SCAN+rVV10 single point with independent-particle optics (62 atoms, 36 k-points, 265 bands, k·p interpolation between the k-points): 1.9 min on 16 vCPUs (Intel Xeon).", "r²SCAN+rVV10 single point with independent-particle optics (62 atoms, 36 k-points, 1 k-point for the optics, 82 empty bands): 74 s on 16 vCPUs (Intel Xeon).", "Together these used 76 vCPU-minutes."]}}